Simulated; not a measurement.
{"formula": "LiNbO2", "space_group": "P6_3/mmc", "property": "Seebeck coefficient against doping and temperature", "of": {"carriers": "electrons"}, "method": {"name": "Boltzmann equation at a constant relaxation time, on HSE06's bands with spin–orbit coupling, as our own script fitted them to its levels and r²SCAN's", "program": "The DFT code and BoltzTraP2 26.3.1", "known_error": "In our only tests with gaps over 1 eV in r²SCAN, on three oxides and TiCoSb, whose gaps reach 2.2 eV, it fell short of all 14 measured coefficients, typically by a third. Our checks add no k-points between the lines that a note describes, so a value can occasionally be off by several times what they show, above all where many bands cross near an edge, as in a supercell."}, "notes": ["Each mass is that of one parabolic band with as many electrons and the same conductivity or Seebeck coefficient.", "The values without an axis are for grains of all orientations side by side.", "While one sign of carrier conducts, the coefficient depends on how the relaxation time changes with energy, and not on its length. The second set of values has scattering in proportion to the density of states, which in doped crystals missed measurements by more, nearly always falling short, and sometimes had the wrong sign.", "Doping only moves the Fermi level in the static crystal's bands, which is crude at 10²¹ per cm³. Phonon drag and polarons are left out, and whether the crystal can be so doped or so heated isn't calculated.", "The remaining notes are on the crystal's structure and ground state.", "The gap in r²SCAN is typically 20 to 30% too narrow, by our tests."], "caution": "Some of these results are doubtful; see the notes after them.", "values": {"net_doping_per_cm3": [1e+18, 1e+19, 1e+20, 1e+21], "seebeck_coefficient_microvolt_per_K": {"300 K": [-641, -444, -262, -144], "600 K": [-786, -588, -393, -211], "900 K": [-843, -645, -447, -254]}, "seebeck_coefficient_with_scattering_by_density_of_states_microvolt_per_K": {"300 K": [-543, -346, -158, -81], "600 K": [-687, -490, -298, -151], "900 K": [-771, -573, -378, -203]}, "seebeck_coefficient_by_axis_microvolt_per_K": {"a": {"300 K": [-640, -443, -261, -144], "600 K": [-786, -588, -393, -212], "900 K": [-844, -646, -448, -256]}, "c": {"300 K": [-653, -457, -279, -153], "600 K": [-787, -588, -392, -203], "900 K": [-827, -629, -431, -234]}}, "conductivity_over_relaxation_time_1e18_per_ohm_m_s": {"300 K": [0.012, 0.12, 1.1, 9.1], "600 K": [0.01, 0.1, 1.0, 10], "900 K": [0.01, 0.1, 1.0, 10]}, "conductivity_over_relaxation_time_by_axis_1e18_per_ohm_m_s": {"a": {"300 K": [0.016, 0.16, 1.5, 12], "600 K": [0.014, 0.14, 1.4, 14], "900 K": [0.014, 0.14, 1.4, 14]}, "c": {"300 K": [0.0028, 0.027, 0.26, 2.4], "600 K": [0.0026, 0.026, 0.26, 2.6], "900 K": [0.0025, 0.025, 0.25, 2.5]}}, "fermi_level_above_the_conduction_band_bottom_eV": {"300 K": [-0.12, -0.06, 0.0, 0.09], "600 K": [-0.32, -0.2, -0.08, 0.06], "900 K": [-0.54, -0.36, -0.18, 0.02]}, "conductivity_mass_in_electron_masses": {"300 K": [2.4, 2.4, 2.5, 3.1], "600 K": [2.8, 2.8, 2.8, 2.8], "900 K": [2.8, 2.8, 2.8, 2.7]}, "seebeck_mass_in_electron_masses": {"300 K": [3.1, 3.2, 3.5, 5.8], "600 K": [4.8, 4.8, 4.9, 5.3], "900 K": [5.0, 5.0, 5.0, 5.0]}, "highest_power_factor_over_relaxation_time_1e10_W_per_m_K2_s": {"300 K": 19, "600 K": 44, "900 K": 66}, "doping_at_that_power_factor_per_cm3": {"300 K": 1e+21, "600 K": 1e+21, "900 K": 1e+21}, "seebeck_coefficient_at_that_power_factor_microvolt_per_K": {"300 K": -144, "600 K": -211, "900 K": -254}, "gap_of_these_bands_eV": 2.34}, "structure": {"cell": {"a": 2.903, "c": 10.436}, "sites": [["Li", "2a", 0, 0, 0], ["Nb", "2c", "1/3", "2/3", 0.25], ["O", "4f", "1/3", "2/3", 0.6232]], "relaxed_in": "r²SCAN", "starting_structure": "a measured one from the Crystallography Open Database"}, "ground_state": {"method": "r²SCAN", "program": "dft", "energy_above_hull_meV_per_atom": 0, "magnetic_order": "none"}, "notes_on_the_results": {"notes": ["The bands are r²SCAN's, corrected by a fit to HSE06's own levels at 60 k-points. Near the edges the fit misses a point that is left out of it by about 1 meV, on average.", "The bands have a gap of 2.34 eV, against a gap of 1.79 eV in r²SCAN with spin–orbit coupling.", "Within 0.3 eV of their bottom, the conduction bands have minima at Γ (one valley), at A (one valley, 0.05 eV higher), at Γ (one valley, 0.13 eV higher) and at A (one valley, 0.17 eV higher). Valleys with a barrier of under 15 meV between them count as one. Where two bands cross, the interpolation can make the crossing look like a valley.", "The sums count the calculated bands' states within 1.2 eV of the band edges, with BoltzTraP2's limit on the Fermi function's argument (fd._FD_XMAX) set to 60. For the second set, our script finds the mean squared velocity at each energy in bins of 0.005 meV, on up to eight randomly shifted k-meshes.", "BoltzTraP2 interpolated the bands from 177 k-points that symmetry leaves distinct, and misses further points near the edges by about 2 meV. The crystal's lattice planes lie up to 10.4 Å apart, so each k-point near a band edge was put on a line of 16 across the zone, at right angles to those planes. As a check, the sums were repeated with lines of half as many, and with a Fourier series that is smoother from one line to the next, each time with other random shifts. That changes the given tables of Seebeck coefficients and conductivities by 5% or less, with a coefficient's size taken as at least 86 μV/K and at most 500.", "The highest power factor is sought among the dopings of 10¹⁷ to 10²¹ per cm³ that give the coefficient the carriers' own sign, and leave the Fermi level within 0.5 eV of the gap. At 300, 600 and 900 K it is still rising at one of those limits."]}, "run_times": {"this_property": ["r²SCAN+SOC single point with band energies, 2 runs (8 atoms, 192 k-points): 10 s (bands at 63 k-points) and 13 s (bands at 106 k-points) on 16 vCPUs.", "r²SCAN+SOC single point with band energies, 3 runs (8 atoms, 192 k-points): from 12 s (bands at 31 k-points) to 17 s (bands at 7 k-points) on 4 vCPUs, summing to 46 s.", "Gaussian-process model of a hybrid's correction to the bands, 3 runs: 1 to 2 s each on 4 vCPUs (Intel Xeon), summing to 5 s.", "HSE06+SOC single point with band energies, 2 runs (8 atoms, 98 k-points, light settings): 3.8 min (bands at 19 k-points) and 4.5 min (bands at 25 k-points) on 16 vCPUs.", "BoltzTraP2, band interpolation and Boltzmann transport, 3 runs (8 atoms, 6 bands): from 16 s to 18 s (both of those: 177 irreducible k-points) on 4 vCPUs (AMD EPYC), summing to 51 s.", "BoltzTraP2, band interpolation and search for valleys (8 atoms, 6 bands, 77 irreducible k-points): 3 s on 4 vCPUs (AMD EPYC).", "Together these used 2.4 vCPU-hours."]}}